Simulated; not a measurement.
{"material": "amorphous Si₄₀Al₃₀Sc₁₇La₁₃ oxide", "family": "silicate, aluminate and oxynitride glasses", "design": {"Al": 30, "Mg": 0, "Sr": 0, "La": 13, "Y": 0, "Sc": 17, "Ta": 0, "Ti": 0, "nitrogen": 0}, "nominal_atomic_percent": {"Si": 14.81, "Al": 11.11, "Sc": 6.3, "La": 4.82, "O": 62.96}, "method": "A learned potential (a NEP fitted to r²SCAN) cooled 16 melts of about 398 atoms from 3634 K at 7 K/ps in LAMMPS. Anions were kept from pairing in the melts, and any percentage of N in the name is of the anions. The densities and neighbours are the potential's, at 300 K, over the 16 that stayed amorphous. The mean coordination counts the anions around a cation, which lie within 2.4 Å of Al, 3.2 Å of La, 2.75 Å of Sc and 2.1 Å of Si. The neighbours are counted in the same way. The rest are means over small cells, which the potential quenched faster. r²SCAN in the DFT code relaxed the atoms without spin, in a cell whose volume the potential had set, and HSE06 was run on the result. A gap lies between a cell's highest filled and lowest empty levels at Γ, so tail and defect states count. The formation energy is from the elements' crystals and O₂ and N₂ molecules, with no correction. The quench is many orders of magnitude faster than any real melt's, and the glass has no hydrogen or pores, so a deposited film may be denser or lighter. This composition may crystallise or unmix when it is really melted.", "check_against_measurements": {"summary": "This method's density was compared with 56 measurements on bulk silicate, aluminate and oxynitride glasses, of which 23 were new after the potential's last refit. It was 4% low on average and 11% low at worst, in the only glass with Ta, and a change between two glasses was off by 3.7% (root mean square). Only one glass had Ti, and every one with nitrogen also had Mg, Sr, Sc, Y or La. The number density is the same quantity over the known mean mass, so it has the same errors. No deposited film was compared, and nor was any gap, formation energy or coordination number.", "properties": {"density": {"bar": "met", "least_change_taken_as_resolved": "8%"}, "number density": {"bar": "met", "least_change_taken_as_resolved": "8%"}}}, "density_g_per_cm3": {"mean": 3.31, "standard_error": 0.014}, "atoms_per_nm3": {"mean": 74.505, "standard_error": 0.298}, "mean_coordination": {"mean": 4.798, "standard_error": 0.01}, "formation_energy_ev_per_atom": {"mean": -3.221, "standard_error": 0.006}, "r2scan_gap_ev": {"mean": 4.412, "standard_error": 0.131}, "hse06_gap_ev": {"mean": 5.767, "standard_error": 0.109}, "each_glass_density_g_per_cm3": [3.353, 3.299, 3.331, 3.264, 3.338, 3.315, 3.297, 3.302, 3.184, 3.371, 3.269, 3.398, 3.308, 3.253, 3.389, 3.288], "neighbours": {"Al": {"O": {"number": 4.226, "distance_angstrom": 1.795}}, "La": {"O": {"number": 7.375, "distance_angstrom": 2.6}}, "Sc": {"O": {"number": 5.698, "distance_angstrom": 2.158}}, "Si": {"O": {"number": 4.007, "distance_angstrom": 1.634}}}, "small_cells": {"asked": 6, "relaxed": 6, "with_hse06": 6, "whose_relaxation_ended_early": 0, "with_crystalline_order": 0}, "run_times": ["a learned potential's quench at 7 K/ps in LAMMPS, 4 melts to a run, 4 runs (397 to 402 atoms): 3,461 to 4,778 s each on 4 vCPUs (AMD EPYC).", "a learned potential's quench of 6 small cells in LAMMPS (81 atoms): 192 s on 4 vCPUs (AMD EPYC).", "r²SCAN relaxation, 6 runs (81 atoms): 34 to 121 s each on 16 vCPUs (AMD EPYC, Intel Xeon).", "r²SCAN single point, 6 runs (81 atoms): 9 to 16 s each on 16 vCPUs (Intel Xeon).", "HSE06 single point, 6 runs (81 atoms): 22 to 28 s each on 16 vCPUs (Intel Xeon)."]}